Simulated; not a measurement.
{"formula": "Ba4CeV3O12", "space_group": "Im-3m", "property": "effective masses", "method": {"name": "r²SCAN+U without spin–orbit coupling or phonons, as the bare bands' conductivity masses, averaged over each edge's carriers at 300 K", "program": "The DFT code and BoltzTraP2 26.3.1"}, "notes": ["The distance to the next band is the least at one k-point, among the states within 0.1 eV of the edge.", "A density-of-states mass is that of one band with both spins which would hold as many carriers.", "The moments are held in their order, which a real crystal may have lost at 300 K. Another order, even of nearly the same energy, can halve or double a heavy mass.", "The calculated cell is nearly 4 copies of a smaller one. That folds the bands, so the next band can be the same one, brought from another wavevector.", "These masses can depend strongly on the U, and with the same U two codes differed by a quarter in one of our tests. Real carriers in such a crystal may hop as small polarons, which are left out.", "The remaining notes are on the crystal's structure and ground state.", "r²SCAN+U can choose the wrong magnetic order, or give one to a crystal that really has none.", "A U can give moments to a compound with one d electron that really has none, as it does the metal SrVO₃, and VO₂, whose ions really pair."], "caution": "Some of these results are doubtful; see the notes after them.", "values": {"electron_mass_mₑ": 2.9, "electron_density_of_states_mass_mₑ": 6.6, "effective_density_of_conduction_states_at_300_K_per_cm3": 4.3e+20, "distance_to_the_next_conduction_band_of_its_spin_eV": 0.0, "distance_to_the_conduction_bottom_of_the_other_spin_eV": 0.22, "hole_mass_mₑ": 4.0, "hole_density_of_states_mass_mₑ": 5.7, "effective_density_of_valence_states_at_300_K_per_cm3": 3.4e+20, "distance_to_the_next_valence_band_of_its_spin_eV": 0.0, "distance_to_the_valence_top_of_the_other_spin_eV": 1.14}, "structure": {"cell": {"a": 8.139}, "sites": [["Ba", "8c", 0.25, 0.25, 0.25], ["Ce", "2a", 0, 0, 0], ["V", "6b", 0, 0.5, 0.5], ["O", "12d", 0.25, 0, 0.5], ["O", "12e", 0.2695, 0, 0]], "relaxed_in": "r²SCAN+U (U = 1 eV on Ce and 1 eV on V)", "starting_structure": "a calculated one from the Alexandria database"}, "ground_state": {"method": "r²SCAN+U", "program": "dft", "energy_above_hull_meV_per_atom": 111, "magnetic_order": "ferromagnetic"}, "notes_on_the_results": {"notes": ["Two bands of one spin meet at the valence top, to within 5 meV.", "The gap of these bands, 0.84 eV, is well under HSE06's, 2.35, but HSE06 can overstate the gaps of such compounds, so either may be the nearer.", "The conduction band may be cerium's 4f, which r²SCAN misplaces."], "on_the_method": {"known_error": "We have no test on magnets or on bands as narrow as its holes', whose masses depend strongly on the functional and the U, and whose real carriers often hop as small polarons."}}, "run_times": {"this_property": ["r²SCAN+U single point with band energies, 5 runs (20 atoms, 256 k-points, spin-polarised): from 23 s (bands at 16 k-points) to 93 s (bands at 320 k-points) on 16 vCPUs, summing to 4.8 min.", "BoltzTraP2, band interpolation and Boltzmann transport (20 atoms, 14 bands, 299 irreducible k-points): 9 s on 4 vCPUs (AMD EPYC).", "Together these used 77 vCPU-minutes."]}}